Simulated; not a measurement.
{"formula": "Sr4CuAgN2", "space_group": "Amm2", "property": "band gap", "method": {"name": "HSE06, without phonons or spin–orbit coupling", "program": "dft", "known_error": "In our tests HSE06 closed several narrow gaps, of up to 0.3 eV, and an optical one of 0.75 eV. A zero can also be false where the real crystal has a lower symmetry."}, "notes": ["The calculation keeps the crystal's symmetry, so it could miss a gap that needs orbitals or charges to order, or atoms to pair."], "caution": "The crystal's structure or ground state is in some doubt; see the notes after the results.", "values": {"band_gap_eV": 0.0}, "structure": {"cell": {"a": 5.181, "b": 3.794, "c": 19.274}, "sites": [["Sr", "2a", 0, 0, 0], ["Sr", "2a", 0, 0, 0.1832], ["Sr", "2b", 0.5, 0, 0.3878], ["Sr", "2b", 0.5, 0, 0.5703], ["Cu", "2a", 0, 0, 0.8149], ["Ag", "2b", 0.5, 0, 0.7537], ["N", "2a", 0, 0, 0.593], ["N", "2b", 0.5, 0, 0.9771]], "relaxed_in": "r²SCAN", "starting_structure": "a calculated one from the Open Quantum Materials Database"}, "ground_state": {"method": "r²SCAN", "program": "dft", "energy_above_hull_meV_per_atom": 104, "band_gap_eV": 0.0, "magnetic_order": "none"}, "notes_on_the_results": {"notes": ["The valence and conduction bands overlap, by at least 0.10 eV.", "The remaining notes are on the crystal's structure and ground state.", "The ground state's bands, in r²SCAN, touch or overlap only slightly, and that functional can close a real gap."]}, "run_times": {"this_property": ["HSE06 single point with band energies (8 atoms, 100 k-points, bands at 8 k-points): 33 s on 16 vCPUs (AMD EPYC).", "HSE06 single point (8 atoms, 100 k-points): 18 s on 16 vCPUs (AMD EPYC).", "Together these used 14 vCPU-minutes."]}}